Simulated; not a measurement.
{"formula": "Sc4CNS2", "space_group": "P-3m1", "property": "plasma frequency and Fermi velocity", "method": {"name": "r²SCAN", "program": "The DFT code and BoltzTraP2 26.3.1", "known_error": "In our tests on 28 metals, its plasma frequencies missed the measured ones by 13% in the median and were mostly too high, most of all in the magnets Fe and FeSn, at 1.7 and 2.6 times the measured."}, "notes": ["BoltzTraP2 interpolated the bands from 558 irreducible k-points. The sums over the Fermi surface are at 300 K, without spin–orbit coupling. The plasma frequency is Drude's, unscreened. All electrons are taken to have one mean free path λ, which isn't calculated. Correlations that make electrons heavier are left out."], "values": {"plasma_frequency_eV": 3.13, "rms_fermi_velocity_1e5_m_per_s": 4.46, "resistivity_times_mean_free_path_1e-16_ohm_m2": 23.3, "lowest_plasma_frequency_eV": 0.94, "highest_plasma_frequency_eV": 3.77, "resistivity_times_mean_free_path_along_best_axis_1e-16_ohm_m2": 16.3, "resistivity_times_mean_free_path_along_worst_axis_1e-16_ohm_m2": 166}, "structure": {"cell": {"a": 3.407, "c": 11.815}, "sites": [["Sc", "2d", "1/3", "2/3", 0.1027], ["Sc", "2d", "1/3", "2/3", 0.3991], ["C", "1a", 0, 0, 0], ["N", "1b", 0, 0, 0.5], ["S", "2d", "1/3", "2/3", 0.7447]], "relaxed_in": "r²SCAN", "starting_structure": "a calculated one from the Open Quantum Materials Database"}, "ground_state": {"method": "r²SCAN", "program": "dft", "energy_above_hull_meV_per_atom": 43, "magnetic_order": "none"}, "notes_on_the_results": {"notes": ["The plasma frequency is 3.77 eV in the ab plane and 0.94 along c, with a root mean square of 3.13. On their own k-mesh, these sums have 0.28 states per eV and atom at the Fermi level.", "The resistivity times λ is 16.3 × 10⁻¹⁶ Ω m² in the ab plane and 166 along c, with a harmonic mean of 23.3."]}, "run_times": {"this_property": ["r²SCAN single point with band energies (8 atoms, 576 k-points, bands at 88 k-points): 21 s on 4 vCPUs (Intel Xeon).", "r²SCAN single point with band energies, 4 runs (8 atoms, 576 k-points): from 7 s (bands at 558 k-points) to 11 s (bands at 320 k-points) on 16 vCPUs, summing to 37 s.", "BoltzTraP2, band interpolation and Boltzmann transport, 3 runs (8 atoms, 2 bands): from 3 s (88 irreducible k-points) to 4 s (558 irreducible k-points) on 4 vCPUs, summing to 10 s.", "Together these used 12 vCPU-minutes."]}}